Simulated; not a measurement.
{"step": "PH* → H* + P*", "face": "Rh(111)", "about": "Part of a network of reactions for the thermal atomic layer deposition of Rh on itself. The slab was cut from the crystal at rev-vdW-DF2's lattice (a = 3.811 Å), and is 6.6 Å thick, with its lowest 50% of atoms held. In rev-vdW-DF2's tests of this slab with Cl, CO and an adatom, a finer k-mesh than the energies' moved an energy of adsorption by up to 0.01 eV (0.6%), a wider cell (where the site was the same) by 0.04 eV (2.1%), and more held layers by 0.06 eV (3.0%), where the percentages are of those energies' mean size. The clean slab has no moment in rev-vdW-DF2, but r²SCAN+rVV10 has a magnetic state that is 3 meV an atom lower, which isn't used.", "method": "Plane-wave PAW DFT in our DFT code. rev-vdW-DF2 made the structures and vibrations, from starts that learned potentials proposed, and r²SCAN+rVV10, optB88-vdW and RPBE are single points on those structures. optB88-vdW is close kin to rev-vdW-DF2, so their agreement shows little, and RPBE has no dispersion, so it binds large fragments too weakly. A star marks what is adsorbed. Each fragment is alone in its cell on a clean face, where a film that grows is crowded and rough. Energies are electronic, with no zero-point energy unless they say so. The slab is Rh64, with its lowest 32 atoms held, in a cell of 1.01 nm² by 22.5 Å, with a dipole correction. Its k-mesh is 2×2 shifted for structures and 3×3 shifted for energies, which are extrapolated from a Gaussian smearing of 0.2 eV. Each energy had a search for lower electronic states. rev-vdW-DF2's also tested for a magnet, and the other methods have spin only where it found one. Wavenumbers are with the slab held still, so by the reduced mass the stretch of a bond to one of its atoms is too low, by up to about half where that atom is much the lighter. Reactants and products are each at their lowest found, and apart, from runs that aren't among those timed here. Atoms count as bonded within 1.22 times the sum of their covalent radii plus 0.1 Å, and hollows of different stacking aren't told apart.", "search": "The learned potential PET-MAD began 18 scans and 40 guesses with the bonds half made, and refined the lowest, which it also tried at 24 other places. Another learned potential climbed from 32 copies of the lowest tops. DFT tried 2 of the lowest paths, and a lower one may exist. Moves between sites and conformers are taken to be faster than the step. One calculator jumped between all these structures, which is the likely cause of any warning on its trajectory's energy.", "known_errors": ["Against 15 barriers of small molecules on Ru, Rh, Ir and NiAl, derived from measurements (three are those of functionals that match molecular beams, one of them RPBE), the mean absolute error was 0.41 eV (46% of the mean size) in rev-vdW-DF2, 0.50 (55%) in r²SCAN+rVV10, 0.35 (39%) in optB88-vdW and 0.16 (18%) in RPBE. On average rev-vdW-DF2 put the 7 from the gas 0.56 eV (77%) too low, the 5 splittings on the surface 0.29 eV (31%) too low and the 3 recombinations 0.28 eV (22%) too high. In rev-vdW-DF2, 29 differences between them of over 0.2 eV (0.87 on average) were 58% off, and 86% had the right sign. So rev-vdW-DF2 missed our pass mark (0.2 eV and 25%, with differences under 50% off and 85% right in sign). RPBE met it. Trends between faces are barely tested. No measured case had a halogen, a precursor or a large ligand, or was on Mo or a silicide.", "A random 162 steps were searched again on PET-MAD alone, about three times as hard and from another seed. In rev-vdW-DF2 its top was over 0.1 eV lower (about 14% of a typical barrier) in 24, and that much higher in 11. Only 10 of the lower ones were converged saddles that lead to the products, and those were at most 0.5 eV lower.", "As a test of the program alone, VASP made r²SCAN+rVV10 single points on the same structures for 1099 steps of smaller fragments without spin. Its barriers differed from our DFT code's by a mean 0.004 eV (0.6% of their mean size), and by at most 0.03."], "outcome": "The top is a saddle that was converged on DFT's forces, with a negative curvature along its mode. DFT relaxations from its two sides gave the structures before and after it. Those could stop at 0.05 eV/Å, so either may be a shelf and no true minimum. The saddle's mode hardly changes the reacting P–H distance, so it's mainly another motion, such as a turn, a slide or an approach to the slab.", "top_above_the_reactants_eV": {"rev-vdW-DF2": 0.32, "r²SCAN+rVV10": 0.37, "optB88-vdW": 0.32, "RPBE": 0.33, "range": "0.05 eV, 15% of their mean size (0.05 eV without RPBE)"}, "reaction_energy_eV": {"rev-vdW-DF2": -0.59, "r²SCAN+rVV10": -0.6, "optB88-vdW": -0.56, "RPBE": -0.52, "range": "0.08 eV, 14% of their mean size (0.04 eV without RPBE)", "signs": "agree"}, "rates": {"about": "By transition-state theory, at kT/h over the highest in free energy of the top and the two sides, with no tunnelling, diffusion or count of equivalent paths. Where two fragments meet, a constant is per site, and is to be multiplied by both coverages. The adsorbate's atoms vibrate harmonically on a rigid slab, with imaginary modes and those under 50 cm⁻¹ raised to that, which understates the entropy of what is loosely bound.", "°C": [200, 300, 400], "forward": {"rev-vdW-DF2_zero_point_change_to_the_top_eV": -0.04, "rev-vdW-DF2_prefactor_over_the_top_at_300_°C_per_s": "1.1e+13", "log10_rate_constant_per_s": {"rev-vdW-DF2": [10.0, 10.6, 11.0], "r²SCAN+rVV10": [9.5, 10.2, 10.6], "optB88-vdW": [10.1, 10.6, 11.0], "RPBE": [9.9, 10.5, 10.9], "range": [0.6, 0.4, 0.4], "range_without_RPBE": [0.6, 0.4, 0.4]}}, "backward": {"rev-vdW-DF2_zero_point_change_to_the_top_eV": -0.01, "rev-vdW-DF2_prefactor_over_the_top_at_300_°C_per_s": "1.4e+13", "log10_rate_constant_per_s": {"rev-vdW-DF2": [3.4, 5.2, 6.4], "r²SCAN+rVV10": [2.8, 4.7, 6.0], "optB88-vdW": [3.8, 5.4, 6.6], "RPBE": [4.1, 5.7, 6.9], "range": [1.3, 1.0, 0.9], "range_without_RPBE": [1.0, 0.7, 0.6]}}}, "in_rev-vdW-DF2": {"apart": {"PH*": "P to 3 Rh", "H*": "H to 3 Rh", "P*": "P to 3 Rh"}, "along_the_path": {"before": {"eV_against_the_top_on_the_structures_mesh": -0.35, "parting_P1–H2_Å": 1.43, "bonded": "P to 3 Rh"}, "top": {"eV_against_the_top_on_the_structures_mesh": 0.0, "parting_P1–H2_Å": 1.46, "bonded": "P to 3 Rh"}, "after": {"eV_against_the_top_on_the_structures_mesh": -0.93, "parting_P1–H2_Å": 3.31, "bonded": "P to 3 Rh; H to 3 Rh"}}, "at_the_top": {"bonds_to_the_slab_Å": {"P1–Rh(s)": [2.24, 2.24, 2.35]}, "own_bonds_Å": {"P1–H2": 1.46}, "bader_charge_e": 0.11, "bader_charges_e": {"P1": 0.42, "H2": -0.31}, "work_function_eV": {"clean": 5.43, "with_it": 5.24}, "d_band_centre_of_the_bonded_atoms_when_clean_eV": -1.77, "largest_move_of_a_slab_atom_Å": 0.12, "wavenumbers_cm-1": "564i 193 248 330 461 2085", "structure_Å": "P1 0.00 0.00 1.67; H2 -1.07 -0.61 2.45; Rh(s) -1.48 -0.85 0.07; Rh(s) 1.32 -0.87 0.08; Rh(s) -0.10 1.58 0.08"}}, "run_times": ["a search for a fragment's poses with the learned potential PET-MAD (66 atoms): 140 s on 16 vCPUs (AMD EPYC).", "a search for a step's saddles with the learned potential PET-MAD (66 atoms): 561 s on 16 vCPUs (AMD EPYC).", "rev-vdW-DF2 search for a saddle and its ends in our DFT code, with the learned potential PET-MAD choosing the steps (66 atoms): 653 s on 16 vCPUs (AMD EPYC).", "rev-vdW-DF2 relaxation of a slab in our DFT code (64 atoms): 27 s on 16 vCPUs (AMD EPYC).", "rev-vdW-DF2 single point on a slab in our DFT code, with a search for lower electronic states, 3 runs (64 to 66 atoms): 21 to 353 s each on 16 vCPUs (AMD EPYC, Intel Xeon).", "r²SCAN+rVV10 single point on a slab in our DFT code, with a search for lower electronic states, 2 runs (64 to 66 atoms): 103 to 199 s each on 16 vCPUs (AMD EPYC).", "optB88-vdW single point on a slab in our DFT code, with a search for lower electronic states, 2 runs (64 to 66 atoms): 43 to 63 s each on 16 vCPUs (AMD EPYC).", "RPBE single point on a slab in our DFT code, with a search for lower electronic states, 2 runs (64 to 66 atoms): 26 to 57 s each on 16 vCPUs (AMD EPYC).", "searches for saddles and their ends with a learned potential, and not DFT (66 atoms): 16 s on one shared H100.", "rev-vdW-DF2 force constants of an adsorbate by finite differences in our DFT code (66 atoms): 138 s on 16 vCPUs (AMD EPYC)."]}